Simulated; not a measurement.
{"formula": "PmTeCl", "space_group": "P4/nmm", "property": "relaxed structure and formation energy", "method": {"name": "r²SCAN+rVV10", "program": "our DFT code"}, "notes": ["A learned potential took the relaxation's first steps, and DFT finished it. No distortion of lower symmetry was looked for, except any that an order of spins or orbitals brings, so the crystal may be unstable against one.", "The values with spin–orbit coupling rest on a further run, with no atom moved. All the others leave it out. In our tests on six compounds, our DFT code and VASP differed by 0.01 eV per atom on average in the coupling's effect on the formation energy.", "The hull is built from a list of measured and predicted phases of these elements, in the same method. Most of those were relaxed by a learned potential and then loosely by DFT, which in a few left the potential's cell as it was.", "The density takes Pm's mass number as 145.", "The formation energy is relative to double hcp Pm, trigonal Te and Cl₂ molecules.", "Pm is calculated as trivalent, with its 4f electrons held in the core, so their moment and levels are left out. Its PAW file is pslibrary's, regenerated with an added f projector that was set by agreement with VASP.", "Holding 4f in the core leaves false steps in formation energy from one lanthanide to the next. The energy above the hull mostly cancels these steps. A frozen 4f shell overstates the lanthanides' contraction. In our r²SCAN tests against measured cells, insulators' volumes were typically 2% too large with Pr or Nd and 1 to 2% too small with Dy to Tm, against 0.5% too large with Y, La or Lu.", "Promethium has no stable isotope, so this crystal is radioactive.", "With spin–orbit coupling a gap in r²SCAN+rVV10 is usually too narrow, so it needn't be nearer the real one than the gap without.", "Its values with spin–orbit coupling are our DFT code's without it, plus the changes that VASP finds in r²SCAN, since our DFT code can't add it with our PAW files that hold 4f electrons in the core."], "caution": "Some of these results are doubtful; see the notes after them.", "values": {"formation_energy_eV_per_atom": -2.207, "energy_above_hull_meV_per_atom": 0, "band_gap_eV": 0.72, "gap_is_direct": true, "least_direct_gap_eV": 0.72, "density_g_per_cm3": 6.41, "volume_Å3_per_atom": 26.58, "magnetic_order_without_4f_moments": "none", "formation_energy_with_spin_orbit_eV_per_atom": -2.195, "band_gap_with_spin_orbit_eV": 0.42, "least_direct_gap_with_spin_orbit_eV": 0.42, "dimensions_of_bonding": 3, "is_polar": false, "nearest_neighbours_Å": {"Pm–Cl": 2.95, "Pm–Te": 3.23}, "neighbours": {"Pm": "4 Cl at 2.95 Å and 5 Te (1 at 3.23 and 4 at 3.29 Å)", "Te": "5 Pm (1 at 3.23 and 4 at 3.29 Å)", "Cl": "4 Pm at 2.95 Å"}, "lowest_mixture_of_other_formulas": [{"formula": "Pm2Te3", "space_group": "Pnma", "share_of_atoms": 0.556, "formation_energy_eV_per_atom": -1.732, "structure_is_by_analogy": true}, {"formula": "PmCl3", "space_group": "P6_3/m", "share_of_atoms": 0.444, "formation_energy_eV_per_atom": -2.756, "structure_is_by_analogy": true}], "energy_above_that_mixture_meV_per_atom": -20}, "structure": {"origin_choice": 2, "cell": {"a": 4.426, "c": 8.141}, "sites": [["Pm", "2c", 0.25, 0.25, 0.2388], ["Te", "2c", 0.25, 0.25, 0.6354], ["Cl", "2a", 0.75, 0.25, 0]], "relaxed_in": "r²SCAN+rVV10", "before_relaxation": {"source": "a calculated one, made by putting other elements into a structure from the Materials Project or the Crystallography Open Database and relaxing it with the learned potential PET-OMat", "space_group": "P4/nmm", "origin_choice": 2, "cell": {"a": 4.437, "c": 8.247}, "sites": [["Pm", "2c", 0.25, 0.25, 0.2385], ["Te", "2c", 0.25, 0.25, 0.6331], ["Cl", "2a", 0.75, 0.25, 0]]}}, "notes_on_the_results": {"notes": ["Through its 5 Te and 4 Cl, Pm shares faces with 4 Pm, edges with 8 Pm, and corners with 4 Pm.", "An estimate puts this formula's other structure higher. It rests on a stored DFT result in VASP's r²SCAN+rVV10, shifted by a fit to the scale of our DFT code's r²SCAN+rVV10. Only the shift depends on a structure that a learned potential relaxed. The nearest is in space group Pnma, and is estimated to lie about 5 meV per atom higher.", "The relaxed crystal is itself among the listed phases, one built by analogy.", "No moments survive from a start with parallel spins.", "The band gap is direct, at Γ.", "In VASP's r²SCAN, the gap with spin–orbit coupling is 0.45 eV, against 0.75 eV without it. Its band edges weren't searched for again with spin–orbit coupling, so its gap with that may be too wide.", "At its size, the gap in r²SCAN+rVV10 is typically 20 to 40% too narrow, by our tests, and can be under half the real one."], "on_the_method": {"known_error": "On compounds with a large volume per atom in our tests, it missed measured formation enthalpies by 0.06 eV per atom and volumes by 1.7% on average. Its competing phases and elements may have used any of our builds. Put on one zero, their energies agreed within 0.13 meV per atom in nine of ten, but about one magnetic run in fifty ended in another state."}}, "run_times": {"relaxation_and_ground_state": ["Our DFT code, r²SCAN+rVV10 single point, 3 runs (6 atoms): from 9 s (288 k-points) to 17 s (216 k-points) on 4 vCPUs (Intel Xeon), summing to 36 s.", "Our DFT code, r²SCAN+rVV10 relaxation (6 atoms, 128 k-points, 6 steps): 26 s on 4 vCPUs (Intel Xeon).", "Our DFT code, r²SCAN+rVV10 single point with band energies, 2 runs (6 atoms, 150 k-points): 7 s (bands at 3 k-points) and 13 s (bands at 97 k-points) on 4 vCPUs (Intel Xeon)."]}}